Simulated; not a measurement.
{"formula": "MgZr3N", "space_group": "C2/m", "property": "electric field gradients and quadrupole couplings", "method": {"name": "r²SCAN", "program": "dft", "known_error": "In our tests on 74 crystals, 83 quadrupole couplings of various elements lay typically 10% from the measured ones, and within 25% four times in five, though small ones can be far off."}, "notes": ["The gradients are for atoms at rest. Vzz is the tensor's principal value of largest size. A coupling is the size of eQVzz/h, for the isotope's tabulated quadrupole moment Q (Stone, IAEA, INDC(NDS)-0833, 2021). A site's number counts its element's sites in the structure's order."], "caution": "Some of these results are doubtful; see the notes after them.", "values": {"sites": {"Mg": {"Vzz_1e21_V_per_m2": 1.25, "asymmetry": 0.68, "isotope": "25Mg", "quadrupole_coupling_size_MHz": 6.01, "highest_NQR_line_MHz": 1.68}, "Zr1": {"Vzz_1e21_V_per_m2": 4.62, "asymmetry": 0.16, "isotope": "91Zr", "quadrupole_coupling_size_MHz": 19.6, "highest_NQR_line_MHz": 5.86}, "Zr2": {"Vzz_1e21_V_per_m2": -7.1, "asymmetry": 0.79, "isotope": "91Zr", "quadrupole_coupling_size_MHz": 30.2, "highest_NQR_line_MHz": 8.27}, "Zr3": {"Vzz_1e21_V_per_m2": 10.3, "asymmetry": 0.32, "isotope": "91Zr", "quadrupole_coupling_size_MHz": 43.6, "highest_NQR_line_MHz": 12.8}, "N": {"Vzz_1e21_V_per_m2": 1.59, "asymmetry": 0.96, "Vzz_axis": "along b (towards a neighbouring Zr)", "isotope": "14N", "quadrupole_coupling_size_MHz": 0.784, "highest_NQR_line_MHz": 0.775}}}, "structure": {"cell": {"a": 10.58, "b": 4.708, "c": 8.161, "beta": 113.34}, "sites": [["Mg", "4i", 0.1108, 0, 0.4404], ["Zr", "4i", 0.1439, 0, 0.9358], ["Zr", "4i", 0.353, 0, 0.3276], ["Zr", "4i", 0.3928, 0, 0.8088], ["N", "4i", 0.3789, 0, 0.0742]], "relaxed_in": "r²SCAN", "starting_structure": "a calculated one from the Alexandria database"}, "ground_state": {"method": "r²SCAN", "program": "dft", "energy_above_hull_meV_per_atom": 64, "magnetic_order": "none"}, "notes_on_the_results": {"notes": ["By Löwdin's projections, N's p orbital along the axis of Vzz holds 1.38 electrons, and the two across it 1.41 each on average. These counts move charge from anions to cations, so they compare only between sites with like neighbours, and to about 0.03 electron. In our tests an imbalance of under 0.2 electron followed the gradient poorly.", "At Mg, Zr1, Zr2 and Zr3, a coarser mesh of k-points may change the gradient by up to a quarter, or by 0.04 × 10²¹ V/m² where it is small.", "Where the asymmetry is near 1, Vzz's sign and axis say little.", "The remaining notes are on the crystal's structure and ground state.", "Another structure of this formula, one built by analogy with a form of Zr₃ZnN, in space group Cmcm, lies 30 meV per atom below the crystal."]}, "run_times": {"this_property": ["r²SCAN single point with electric field gradients, 2 runs (10 atoms): 15 s (1,080 k-points) and 31 s (2,268 k-points) on 16 vCPUs (AMD EPYC).", "r²SCAN single point (10 atoms, 480 k-points): 15 s on 16 vCPUs (AMD EPYC).", "Together these used 16 vCPU-minutes."]}}